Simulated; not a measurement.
{"formula": "K2SbClF6", "space_group": "P1", "property": "effective masses", "method": {"name": "r²SCAN without spin–orbit coupling or phonons, as the bare bands' conductivity masses, averaged over each edge's carriers at 300 K", "program": "The DFT code and BoltzTraP2 26.3.1", "known_error": "We have no test on bands as narrow as its holes', whose masses depend strongly on the functional, and whose real carriers often hop as small polarons, while in our tests the electrons' masses of 12 semiconductors were 8% off HSE06's."}, "notes": ["A carrier's mass is the harmonic mean over directions.", "The distance to the next band is the least at one k-point, among the states within 0.1 eV of the edge.", "A density-of-states mass gives the effective density of states at 300 K, and can lie under the conductivity mass where a band isn't parabolic.", "Values are capped at 50 mₑ. A heavier mass is only rough, and the interpolation's noise can make it far too light.", "Coordinates of k are in the reciprocal axes of the conventional cell.", "The remaining notes are on the crystal's structure and ground state.", "The gap of a halide in r²SCAN is typically 25 to 35% too narrow, by our tests."], "caution": "The crystal's structure or ground state is in some doubt; see the notes after the results.", "values": {"electron_mass_mₑ": 1.0, "electron_masses_by_direction_mₑ": {"at 14° from [1−10]": 0.93, "at 15° from [110]": 0.97, "normal to the ab plane": 1.1}, "electron_density_of_states_mass_mₑ": 0.96, "effective_density_of_conduction_states_at_300_K_per_cm3": 2.4e+19, "conduction_bottom_at": "Γ", "distance_to_the_next_conduction_band_eV": 2.96, "hole_mass_mₑ": 12, "hole_masses_by_direction_mₑ": {"at 4° from [110]": 7.8, "at 3° from [1−10]": 9.4, "at 2° from the normal to the ab plane": "over 50"}, "hole_density_of_states_mass_mₑ": 10, "effective_density_of_valence_states_at_300_K_per_cm3": 8.4e+20, "valence_top_at": "zone-boundary point k = (0.5, 0.5, 0.5)", "distance_to_the_next_valence_band_eV": 0.12}, "structure": {"cell": {"a": 5.461, "b": 5.567, "c": 7.796, "alpha": 69.97, "beta": 65.95, "gamma": 84.18}, "sites": [["K", "1a", 0, 0, 0], ["K", "1a", 0.2464, 0.379, 0.3943], ["Sb", "1a", 0.6589, 0.7325, 0.6898], ["Cl", "1a", 0.8566, 0.4157, 0.1886], ["F", "1a", 0.4588, 0.0259, 0.632], ["F", "1a", 0.4088, 0.5402, 0.673], ["F", "1a", 0.4508, 0.6879, 0.9625], ["F", "1a", 0.8884, 0.7933, 0.4179], ["F", "1a", 0.9128, 0.9336, 0.698], ["F", "1a", 0.8437, 0.4293, 0.7528]], "relaxed_in": "r²SCAN", "starting_structure": "a calculated one from the Alexandria database"}, "ground_state": {"method": "r²SCAN", "program": "dft", "energy_above_hull_meV_per_atom": 49, "magnetic_order": "none"}, "notes_on_the_results": {"notes": ["Holes, whose edge lies at the zone-boundary point k = (0.5, 0.5, 0.5): 7.84 mₑ at 4° from [110], 9.45 at 3° from [1−10] and 84 at 2° from the normal to the ab plane, with a harmonic mean of 12.2. Their density-of-states mass, with all bands and valleys, is 10.4 mₑ. At the edge's own wavevector, the next band lies 0.35 eV lower. Among the states within 0.1 eV of the edge, that vertical distance falls to about 0.12 eV.", "The remaining notes are on the crystal's structure and ground state.", "The crystal's relaxation moved far from the starting structure."]}, "run_times": {"this_property": ["r²SCAN single point with band energies, 5 runs (10 atoms, 48 k-points): from 8 s to 23 s (both of those: bands at 320 k-points) on 16 vCPUs, summing to 67 s.", "BoltzTraP2, band interpolation and Boltzmann transport (10 atoms, 4 bands, 432 irreducible k-points): 10 s on 4 vCPUs (Intel Xeon).", "Together these used 19 vCPU-minutes."]}}